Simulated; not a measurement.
{"formula": "BeZnSi2P4", "space_group": "I-4", "property": "point defect", "of": {"defect": "Al on Be's site"}, "method": {"name": "HSE06 supercell at one k-point, with the atoms held where r²SCAN left them after a search in PBEsol, and corrected for its size", "program": "VASP 6.6.1, with our DFT code for the band gap and the permittivities, and pydefect 0.10.1 for the correction", "known_error": "Twenty donors' levels were 0.13 eV from measured ones on average, but the eight deeper than 0.1 eV were 0.3 off and the worst 1.2."}, "notes": ["Charges from +1 to −1 were calculated, in a supercell of 48 atoms whose images lie 9.8 Å apart. There, at one mean-value k-point, away from Γ, VASP relaxed nine defect structures with PBEsol, and then, with r²SCAN, the best at each charge that the defect held. A relaxation stops, often at its first step in the second functional, once it is predicted to gain under 4 meV more in the first or 8 meV in the second, and that gain is counted. One that runs out of steps may have up to 50 meV left. The size correction (after Kumagai and Oba) uses a static permittivity of 10.5 to 10.8 by axis.", "Only the nearest neighbours are listed, so longer bonds may be left out.", "A shallow level's depth isn't the hybrid's own, since the model takes its mass and permittivity from the study in r²SCAN.", "The remaining notes are on the crystal's structure and ground state.", "The gap in r²SCAN is typically 20 to 30% too narrow, by our tests."], "caution": "Some of these results are doubtful; see the notes after them.", "values": {"host_band_gap_eV": 1.97, "stable_charges": [1, 0], "transition_levels": [{"charges": "+1/0", "above_valence_band_eV": 1.92, "below_conduction_band_eV": 0.05, "kind": "shallow donor"}]}, "structure": {"cell": {"a": 5.242, "c": 10.356}, "sites": [["Be", "2a", 0, 0, 0], ["Zn", "2c", 0, 0.5, 0.25], ["Si", "2b", 0, 0, 0.5], ["Si", "2d", 0, 0.5, 0.75], ["P", "8g", 0.2372, 0.2519, 0.8803]], "relaxed_in": "r²SCAN", "starting_structure": "a calculated one from the Open Quantum Materials Database"}, "ground_state": {"method": "r²SCAN", "program": "our DFT code", "energy_above_hull_meV_per_atom": 10, "magnetic_order": "none"}, "notes_on_the_results": {"notes": ["VASP then ran HSE06 on two of the defect's structures and on the perfect cell, with the atoms held. Those are the states that were stable in r²SCAN or might become so, and the hybrid hasn't tested any other charge. The valence-band top is the perfect cell's highest level, moved by r²SCAN's step from its k-point to the true top, and the gap of 2.0 eV is HSE06's by our DFT code.", "As the Fermi level rises through the gap, the defect's charge goes from +1 to 0. (+1/0) is shallow: no deeper state of its electron was found, and a hydrogen-like model with a calculated band mass of 0.42 free-electron masses binds it by roughly 0.051 eV. No negative state was found to be stable in the gap.", "Counting from the valence-band top, the study from r²SCAN's energies, in the same gap, has (+1/0) shallow, about 0.051 eV from the conduction-band bottom by a hydrogen-like model.", "At a charge of +1, it has 4 P at 2.34 Å, where Be had 4 P at 2.20 Å.", "In HSE06 some of the charge is in a band at a charge of 0, so that state is left out.", "At a charge of −1 the extra electrons spread widely from each of the search's usual starting structures that settled in PBEsol, whose conduction band lies too low. So three distorted starting structures were relaxed again at a k-point where that band lies 0.10 eV higher. None gave a settled structure with those electrons localised in the gap. A DX centre isn't ruled out.", "These further numbers aren't settled. A state at a charge of 0 isn't counted, since some of the charge is in a band. If it is counted, then by HSE06's own states, at +1 and 0, (+1/0) lies 0.13 eV inside the conduction band. The energy of so spread an electron depends on the cell. At its one k-point, the perfect crystal's lowest empty level lies 0.59 eV above the conduction-band bottom, and the electron gains up to 0.15 eV by exchange with itself."]}, "run_times": {"this_property": ["Our DFT code, r²SCAN single point (8 atoms, 75 k-points): 6 s on 4 vCPUs (AMD EPYC).", "Our DFT code, HSE06 single point with band energies (8 atoms, 75 k-points, bands at 4 k-points): 61 s on 16 vCPUs (AMD EPYC).", "Our DFT code, r²SCAN single point with band energies (8 atoms, 128 k-points, bands at 4 k-points): 9 s on 4 vCPUs (AMD EPYC).", "Our DFT code, r²SCAN DFPT Γ-point phonons, permittivity and Born charges with their ground state (8 atoms, 5×5×5 k-mesh, further k-points of its own for the field's response): 15 s on 16 vCPUs (AMD EPYC).", "pydefect, finite-size charge corrections, 9 runs: 2 to 3 s each on 4 vCPUs (AMD EPYC), summing to 20 s.", "Its runs, timed or not, include those on the perfect crystal, and the semilocal search for the defect's structures."]}}